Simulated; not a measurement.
{"series": "Guests making the same hops into vacancies of amorphous Ti₃₅Al₁₅N₅₀, in which only the guest changes", "guest": "Nb", "host": "amorphous Ti₃₅Al₁₅N₅₀", "what": "One Nb atom on a site of Ti, hopping into a vacancy of that site's element beside it. A real glass needn't diffuse by vacancies, which can close up, above all when it's warm.", "method": "Plane-wave PAW DFT in our DFT code, in neutral cells at the host's own lattice, with a Gaussian smearing of 0.1 eV and no vibrational terms. r²SCAN relaxed the atoms to about 0.025 eV/Å, and ran climbing-image elastic bands to 0.06, at the one k-point (¼, ¼, ¼) and without the program's default test that a top has only one unstable direction. Its energies are single points with a search for lower electronic states, on a shifted 2×2×2 mesh, with a smooth cutoff centred on 510 eV, and are extrapolated to no smearing. PBEsol and RPBE have the same structures, scaled to the host's volume in that functional, with no relaxation or search of their own, so a very low barrier can come out negative. They start from r²SCAN's state, or for a foreign guest from V to Ni afresh, with a moment on it.", "search": "The learned potential PET-MAD-S 1.6 tried 24 random vacancies, each with up to three of its nearest like atoms. 23 stayed open at both ends of a hop with a barrier, and each took its easiest such hop. r²SCAN ran 12 of them for the host's own atom, and these are among those that it confirmed. So they aren't a fair sample of all its sites, and probably favour that atom over a guest. A guest starts from that atom's band. The potential also relaxed three bowed paths for it, and r²SCAN ran the lowest that went another way, if that was about as low. Other neighbours' hops, and the vacancy's way back round the guest, weren't tried.", "definitions": "The substitution energy is that of exchanging a host atom for the guest, with both elements as reservoirs. It and the binding count from any lower state to which the host relaxed once its atom was put back (host_settled_by_eV). A vacancy's formation energy is against its own element too. The binding is positive where the guest makes the vacancy cheaper to form. The barrier is the path's top over its start. The activation over the host's own atom is the guest's barrier, less that atom's on the same hop and less the binding. An element's reference is its crystal, relaxed in each functional: body-centred cubic Nb; hexagonal close-packed Ti. A rate is (kT/h) exp(−barrier/kT), with that prefactor assumed, for a guest that is already at the start. It ignores the hop back, and so is no rate of diffusion. Neighbours lie within 0.45 Å of the sum of the two covalent radii. Charges and volumes are Bader's, and are null where the program warned of unstable basins at or beside the guest, and for Be, whose charges proved erratic. Moments are Hirshfeld's, and in a host that is otherwise no magnet a small one on the cell alone may be an artefact. atoms_near lists those within 3.6 Å of the guest, by their x, y and z from it in Å. band is at the one k-point, and gives each image's distance of the guest from its start in Å, and its energy in eV. Of the other bands, an unfinished one was usually stopped as too high, so its top is no saddle, and one to no well ends under 0.05 eV below its top. band's_warnings are the program's own codes. estimated_change_at_a_relaxed_volume_eV comes from the pressures and the bulk modulus, and isn't included in any value.", "lab_check": "This sort of host hasn't been checked. In metallic glasses, changes between guests in the main method's mean activation over the host's own atom missed those in measured activation energies of diffusion by 105% of their size.", "known_errors": "Sites differ, and one guest's barriers in one host scatter by a median 60% of their mean. A missed path leaves a barrier too high. Twice as many bowed paths from another seed moved 48 barriers by a mean of 0.000 eV (0.0% of their mean size). Going from the one k-point to the mesh moved 1309 barriers of voids and vacancies by a mean of 0.05 eV (5% of their mean size), and a 3×3×3 mesh then moved 16 voids' barriers by a mean of 0.02 eV (1% of their mean size). VASP's r²SCAN, on the same structures, differed from 23 barriers by a mean of 0.005 eV (0.5% of their mean size). The test of a top's order left 13 voids' barriers unchanged, 12 of them in metallic glasses. Three more, in trial cells of nitrides, gave no comparison, as the repeat found a lower start. No larger cell was tried.", "the_host": {"cells": "3 periodic cells with no surface, chosen from four or five for a low energy and no strong Bragg peak, though so small a cell can be partly ordered or demixed. Learned potentials quenched them from the melt (NEP89, under 1 GPa, at about 400 K/ps; PET-MAD-S 1.6 at about 200 K/ps), with springs to keep hot anions from pairing. The learned PET-MAD-S 1.6 annealed each briefly and kept whichever of 430 or more local disturbances, swaps of unlike atoms among them, lowered it, and r²SCAN relaxed it to about zero stress. Such a glass can still settle further, and a deposited film can be more porous, less pure or crystalline.", "atoms_in_a_cell": {"Al": 18, "N": 60, "Ti": 42}, "in_r²SCAN_without_spin": {"density_g_cm3": 4.16, "one_cell's_rough_bulk_modulus_GPa": 170, "states_at_the_Fermi_level_per_eV_and_atom": 0.29, "mean_Bader_charges_e": {"Al": 2.34, "N": -1.94, "Ti": 1.77}}}, "over_the_hops": {"on_Ti_sites": {"substitution_energy_eV": {"count": 4, "mean": {"r²SCAN": 1.29, "PBEsol": 1.18, "RPBE": 1.16}, "r²SCAN's_range": [0.85, 1.55], "r²SCAN's_standard_error": 0.15, "methods'_agreement_beyond_0.05_eV": {"on_each_member's_sign": {"agree": 4, "disagree": 0}, "on_each_pair's_order": {"agree": 5, "disagree": 0, "too_close_to_tell": 1}}}, "binding_to_the_vacancy_eV": {"count": 3, "mean": {"r²SCAN": 0.1, "PBEsol": 0.13, "RPBE": 0.09}, "r²SCAN's_range": [0.05, 0.16], "r²SCAN's_standard_error": 0.03, "methods'_agreement_beyond_0.05_eV": {"on_each_member's_sign": {"agree": 2, "disagree": 0, "too_close_to_tell": 1}, "on_each_pair's_order": {"agree": 1, "disagree": 0, "too_close_to_tell": 2}}}, "barrier_eV": {"count": 4, "mean": {"r²SCAN": 0.62, "PBEsol": 0.67, "RPBE": 0.62}, "r²SCAN's_range": [0.34, 1.13], "r²SCAN's_standard_error": 0.18, "methods'_agreement_beyond_0.05_eV": {"on_each_member's_sign": {"agree": 4, "disagree": 0}, "on_each_pair's_order": {"agree": 5, "disagree": 1}}}, "activation_over_the_host's_own_atom_eV": {"count": 3, "mean": {"r²SCAN": 0.0, "PBEsol": 0.02, "RPBE": 0.07}, "r²SCAN's_range": [-0.23, 0.16], "r²SCAN's_standard_error": 0.12, "methods'_agreement_beyond_0.05_eV": {"on_each_member's_sign": {"agree": 3, "disagree": 0}, "on_each_pair's_order": {"agree": 3, "disagree": 0}}}}}, "hops": [{"hop": 1, "cell": 1, "between_sites_of": "Ti", "barrier_eV": {"r²SCAN": 0.47, "PBEsol": 0.62, "RPBE": 0.59}, "end_over_start_eV": {"r²SCAN": -1.23, "PBEsol": -0.8, "RPBE": -1.28}, "substitution_energy_eV": {"r²SCAN": 1.34, "PBEsol": 1.26, "RPBE": 1.26}, "binding_to_the_vacancy_eV": {"r²SCAN": 0.08, "PBEsol": 0.13, "RPBE": 0.1}, "activation_over_the_host's_own_atom_eV": {"r²SCAN": 0.07, "PBEsol": 0.09, "RPBE": 0.12}, "barrier_of_the_host's_own_atom_eV": {"r²SCAN": 0.31, "PBEsol": 0.4, "RPBE": 0.37}, "vacancy's_formation_energy_with_no_guest_eV": {"r²SCAN": 3.22, "RPBE": 2.9}, "log10_of_the_hop's_rate_per_s": {"100 °C": {"r²SCAN": 6.6, "PBEsol": 4.5, "RPBE": 4.9, "spread": 2.1}, "400 °C": {"r²SCAN": 9.7, "PBEsol": 8.5, "RPBE": 8.7, "spread": 1.2}}, "in_r²SCAN": {"with_no_vacancy": {"distance_from_the_site_Å": 0.1, "neighbours": {"Al": {"count": 1, "shortest_Å": 3.11, "mean_Å": 3.11}, "N": {"count": 4, "shortest_Å": 2.06, "mean_Å": 2.13}, "Ti": {"count": 8, "shortest_Å": 2.83, "mean_Å": 3.07}}, "charge_e": 1.4, "volume_Å³": 16.3, "moment_μB": 0.0, "cell's_moment_μB": 0.5}, "at_the_start": {"neighbours": {"Al": {"count": 1, "shortest_Å": 3.2, "mean_Å": 3.2}, "N": {"count": 4, "shortest_Å": 2.04, "mean_Å": 2.11}, "Ti": {"count": 7, "shortest_Å": 2.77, "mean_Å": 3.1}}, "charge_e": 1.67, "volume_Å³": 15.6, "moment_μB": 0.0, "cell's_moment_μB": 0.4, "atoms_near": "N -0.17 1.72 1.07; N 2.02 -0.14 0.53; N -0.92 -1.42 -1.26; N -0.65 -1.04 1.82; Ti 1.33 -1.28 2.06; Ti -1.35 -2.43 0.55; Ti 1.79 1.75 1.52; Ti -0.59 0.65 2.81; Ti 2.88 1.10 -0.78; Al -0.51 -0.82 -3.05; N 0.55 0.68 -3.17; N -3.27 0.75 -0.67; N 1.49 0.52 3.08; Ti 0.61 2.55 -2.28; Ti 3.07 -1.76 -0.01"}, "at_the_top": {"neighbours": {"Al": {"count": 1, "shortest_Å": 3.26, "mean_Å": 3.26}, "N": {"count": 5, "shortest_Å": 2.02, "mean_Å": 2.25}, "Ti": {"count": 6, "shortest_Å": 2.73, "mean_Å": 3.17}}, "charge_e": 1.81, "volume_Å³": 14.8, "moment_μB": 0.4, "cell's_moment_μB": 1.0, "moment's_size_in_each_method_μB": {"r²SCAN": 0.4, "PBEsol": 0.0, "RPBE": 0.0}, "atoms_near": "N 0.39 1.65 1.10; N -0.26 -1.66 -1.33; N -0.17 -1.12 1.83; N -2.30 0.51 -0.69; N 2.42 -0.32 0.39; Ti -0.67 -2.60 0.52; Ti 0.06 0.55 2.88; Ti 1.84 -1.37 1.97; Ti 2.30 1.51 1.35; Al 0.19 -0.99 -3.10; Al -2.09 -1.69 -2.05; Al -1.88 1.20 -2.69; N -0.65 2.67 -2.17; N 1.20 0.54 -3.25; N -2.63 -2.42 0.32"}, "moving_most_across_the_top": "the guest", "at_the_end": {"neighbours": {"Al": {"count": 2, "shortest_Å": 2.93, "mean_Å": 3.05}, "N": {"count": 4, "shortest_Å": 1.89, "mean_Å": 1.97}, "Ti": {"count": 4, "shortest_Å": 2.82, "mean_Å": 3.1}}, "charge_e": 2.08, "volume_Å³": 13.7, "moment_μB": 0.0}, "jump_Å": 2.73, "neighbours_left_behind": 9, "other_atoms_that_moved_over_1_Å": ["N 1.1"], "band": [[0.0, 0.0], [0.2, 0.07], [0.7, 0.49], [1.3, -0.17], [1.3, -0.62], [1.3, -0.55], [1.5, -0.26], [1.7, -0.42], [1.8, -0.47], [2.3, -0.31], [2.7, -1.14]], "moved_with_spin": false, "rise_in_the_cell's_pressure_from_start_to_top_GPa": -0.39, "estimated_change_at_a_relaxed_volume_eV": {"barrier": -0.03}}}, {"hop": 2, "cell": 1, "between_sites_of": "Ti", "barrier_eV": {"r²SCAN": 1.13, "PBEsol": 1.31, "RPBE": 1.07}, "end_over_start_eV": {"r²SCAN": 0.14, "PBEsol": 0.1, "RPBE": 0.04}, "substitution_energy_eV": {"r²SCAN": 0.85, "PBEsol": 0.79, "RPBE": 0.75}, "binding_to_the_vacancy_eV": {"r²SCAN": 0.05, "PBEsol": 0.09, "RPBE": 0.02}, "activation_over_the_host's_own_atom_eV": {"r²SCAN": 0.16, "PBEsol": 0.23, "RPBE": 0.25}, "barrier_of_the_host's_own_atom_eV": {"r²SCAN": 0.92, "PBEsol": 0.98, "RPBE": 0.81}, "log10_of_the_hop's_rate_per_s": {"100 °C": {"r²SCAN": -2.4, "PBEsol": -4.7, "RPBE": -1.6, "spread": 3.1}, "400 °C": {"r²SCAN": 4.7, "PBEsol": 3.4, "RPBE": 5.1, "spread": 1.7}}, "in_r²SCAN": {"with_no_vacancy": {"distance_from_the_site_Å": 0.0, "neighbours": {"Al": {"count": 2, "shortest_Å": 2.58, "mean_Å": 2.75}, "N": {"count": 4, "shortest_Å": 1.99, "mean_Å": 2.13}, "Ti": {"count": 5, "shortest_Å": 2.95, "mean_Å": 3.09}}, "charge_e": 1.23, "volume_Å³": 17.0, "moment_μB": 0.0, "cell's_moment_μB": 0.8}, "at_the_start": {"neighbours": {"Al": {"count": 2, "shortest_Å": 2.55, "mean_Å": 2.71}, "N": {"count": 4, "shortest_Å": 2.03, "mean_Å": 2.15}, "Ti": {"count": 4, "shortest_Å": 2.98, "mean_Å": 3.07}}, "charge_e": 1.19, "volume_Å³": 17.7, "moment_μB": 0.0, "atoms_near": "N -0.23 0.96 -1.77; N 1.66 -1.14 -0.27; N 1.10 0.43 1.86; N -1.28 1.71 0.92; Al -1.39 -2.12 -0.27; Al 2.67 -0.33 1.00; Ti -0.68 2.77 -0.86; Ti 1.05 -2.53 -1.39; Ti -0.97 0.95 2.77; Ti -0.63 -0.66 -3.00"}, "at_the_top": {"neighbours": {"Al": {"count": 2, "shortest_Å": 2.64, "mean_Å": 2.68}, "N": {"count": 4, "shortest_Å": 2.08, "mean_Å": 2.28}, "Ti": {"count": 5, "shortest_Å": 2.61, "mean_Å": 3.12}}, "charge_e": 0.93, "volume_Å³": 18.5, "moment_μB": 0.0, "cell's_moment_μB": 0.3, "atoms_near": "N -0.94 1.37 -1.25; N 1.50 -1.49 0.61; N 0.50 0.70 2.19; N 0.50 -1.06 -2.19; Ti 0.41 -2.49 -0.65; Al -2.05 -1.59 0.50; Al 2.13 -0.15 1.70; Ti -1.38 -0.37 -2.42; Ti -1.25 1.04 2.82; N 1.63 2.39 -1.50; Ti -1.41 3.02 -0.27; N -2.09 2.17 1.51; Al 2.13 2.71 0.38; Ti 0.01 2.47 -2.58; N 3.24 1.21 0.98"}, "moving_most_across_the_top": "the guest", "at_the_end": {"neighbours": {"Al": {"count": 3, "shortest_Å": 2.97, "mean_Å": 3.1}, "N": {"count": 5, "shortest_Å": 1.94, "mean_Å": 2.16}, "Ti": {"count": 4, "shortest_Å": 2.88, "mean_Å": 2.97}}, "charge_e": 2.02, "volume_Å³": 12.5, "moment_μB": 0.0, "cell's_moment_μB": 0.1}, "jump_Å": 2.71, "neighbours_left_behind": 5, "other_atoms_that_moved_over_1_Å": [], "band": [[0.0, 0.0], [0.0, 0.01], [0.0, -0.04], [0.2, 0.18], [0.5, 0.65], [1.0, 1.12], [1.5, 1.02], [2.1, 0.47], [2.4, 0.23], [2.7, 0.15]], "band's_warnings": ["neb_end_point"], "moved_with_spin": false, "rise_in_the_cell's_pressure_from_start_to_top_GPa": 0.57, "estimated_change_at_a_relaxed_volume_eV": {"barrier": -0.01}}}, {"hop": 3, "cell": 2, "between_sites_of": "Ti", "barrier_eV": {"r²SCAN": 0.56, "PBEsol": 0.63, "RPBE": 0.51}, "end_over_start_eV": {"r²SCAN": -0.93, "PBEsol": -0.61, "RPBE": -0.91}, "substitution_energy_eV": {"r²SCAN": 1.44, "PBEsol": 1.31, "RPBE": 1.27}, "binding_to_the_vacancy_eV": {"r²SCAN": 0.16, "PBEsol": 0.18, "RPBE": 0.15}, "activation_over_the_host's_own_atom_eV": {"r²SCAN": -0.23, "PBEsol": -0.27, "RPBE": -0.17}, "barrier_of_the_host's_own_atom_eV": {"r²SCAN": 0.62, "PBEsol": 0.72, "RPBE": 0.52}, "vacancy's_formation_energy_with_no_guest_eV": {"r²SCAN": 2.84, "PBEsol": 3.07, "RPBE": 2.36}, "log10_of_the_hop's_rate_per_s": {"100 °C": {"r²SCAN": 5.4, "PBEsol": 4.4, "RPBE": 6.0, "spread": 1.6}, "400 °C": {"r²SCAN": 9.0, "PBEsol": 8.5, "RPBE": 9.3, "spread": 0.8}}, "in_r²SCAN": {"with_no_vacancy": {"distance_from_the_site_Å": 0.1, "neighbours": {"N": {"count": 6, "shortest_Å": 2.02, "mean_Å": 2.18}, "Ti": {"count": 7, "shortest_Å": 2.55, "mean_Å": 2.87}}, "charge_e": 1.87, "volume_Å³": 11.3, "moment_μB": 0.0, "cell's_moment_μB": 1.9}, "at_the_start": {"neighbours": {"Al": {"count": 1, "shortest_Å": 3.21, "mean_Å": 3.21}, "N": {"count": 6, "shortest_Å": 1.99, "mean_Å": 2.17}, "Ti": {"count": 6, "shortest_Å": 2.59, "mean_Å": 2.83}}, "charge_e": 1.96, "volume_Å³": 11.6, "moment_μB": 0.0, "cell's_moment_μB": 0.2, "atoms_near": "N 0.72 1.41 -1.21; N -1.16 1.53 0.76; N 0.51 -1.99 -0.40; N -1.57 -0.52 -1.38; N -1.72 -0.83 1.35; N 1.29 1.02 1.74; Ti -0.63 0.43 2.47; Ti -1.55 -2.32 0.12; Ti 0.45 2.73 0.44; Ti -0.60 0.87 -2.64; Ti -2.93 0.46 0.24; Ti -0.18 -2.03 -2.21; Al 3.01 0.65 0.92; N 0.32 -1.50 3.07; N 0.52 -0.62 -3.45"}, "at_the_top": {"neighbours": {"Al": {"count": 1, "shortest_Å": 3.05, "mean_Å": 3.05}, "N": {"count": 7, "shortest_Å": 1.94, "mean_Å": 2.32}, "Ti": {"count": 6, "shortest_Å": 2.65, "mean_Å": 2.91}}, "charge_e": 2.02, "volume_Å³": 11.7, "moment_μB": 0.0, "atoms_near": "N 0.45 1.50 -1.15; N 0.05 -2.03 -0.31; N -1.33 1.43 0.81; N -1.90 -0.43 -1.24; N 1.09 1.07 1.91; Ti -0.83 0.38 2.49; N 2.61 -0.44 -0.37; N -2.05 -0.87 1.56; Ti 0.22 2.77 0.50; Ti -0.93 0.90 -2.55; Ti -1.84 -2.27 0.32; Ti -0.58 -2.01 -2.16; Al 2.76 0.54 1.18; Ti -3.12 0.45 0.38; N 0.19 -0.59 -3.34; N 0.06 -1.51 3.19"}, "moving_most_across_the_top": "the guest", "at_the_end": {"neighbours": {"Al": {"count": 2, "shortest_Å": 3.16, "mean_Å": 3.23}, "N": {"count": 4, "shortest_Å": 1.87, "mean_Å": 1.96}, "Ti": {"count": 7, "shortest_Å": 2.98, "mean_Å": 3.26}}, "charge_e": 2.26, "volume_Å³": 12.2, "moment_μB": 0.0, "cell's_moment_μB": 0.1}, "jump_Å": 2.93, "neighbours_left_behind": 9, "other_atoms_that_moved_over_1_Å": [], "band": [[0.0, 0.0], [0.1, 0.36], [0.3, 0.58], [0.9, 0.13], [1.1, -0.02], [1.2, 0.21], [1.7, 0.39], [2.1, -0.28], [2.5, -0.87], [2.8, -0.96], [2.9, -0.88]], "band's_warnings": ["neb_end_point"], "moved_with_spin": false, "rise_in_the_cell's_pressure_from_start_to_top_GPa": -0.04, "estimated_change_at_a_relaxed_volume_eV": {"barrier": 0.0}}}, {"hop": 4, "cell": 3, "between_sites_of": "Ti", "no_binding": "The guest's places with and without the vacancy are 1.3 Å apart, so the difference between two sites might count as binding.", "barrier_eV": {"r²SCAN": 0.34, "PBEsol": 0.13, "RPBE": 0.31}, "end_over_start_eV": {"r²SCAN": -0.44, "PBEsol": -0.65, "RPBE": -0.45}, "substitution_energy_eV": {"r²SCAN": 1.55, "PBEsol": 1.36, "RPBE": 1.36}, "barrier_of_the_host's_own_atom_eV": {"r²SCAN": 0.59, "PBEsol": 0.45, "RPBE": 0.56}, "vacancy's_formation_energy_with_no_guest_eV": {"r²SCAN": 2.75, "PBEsol": 3.31, "RPBE": 2.3}, "log10_of_the_hop's_rate_per_s": {"100 °C": {"r²SCAN": 8.3, "PBEsol": 11.1, "RPBE": 8.7, "spread": 2.8}, "400 °C": {"r²SCAN": 10.6, "PBEsol": 12.2, "RPBE": 10.8, "spread": 1.6}}, "in_r²SCAN": {"with_no_vacancy": {"distance_from_the_site_Å": 0.0, "neighbours": {"Al": {"count": 4, "shortest_Å": 2.75, "mean_Å": 2.94}, "N": {"count": 5, "shortest_Å": 1.92, "mean_Å": 2.09}, "Ti": {"count": 4, "shortest_Å": 2.78, "mean_Å": 3.15}}, "charge_e": 2.12, "volume_Å³": 11.0, "moment_μB": 0.0, "cell's_moment_μB": 1.3}, "at_the_start": {"neighbours": {"Al": {"count": 2, "shortest_Å": 2.84, "mean_Å": 3.01}, "N": {"count": 4, "shortest_Å": 1.92, "mean_Å": 2.0}, "Ti": {"count": 7, "shortest_Å": 3.0, "mean_Å": 3.44}}, "charge_e": 2.18, "volume_Å³": 13.0, "moment_μB": 0.0, "cell's_moment_μB": 1.1, "atoms_near": "N -0.66 1.70 -0.61; N -0.95 -1.54 -0.76; N 1.86 0.75 0.00; N 0.47 -0.09 2.04; Al 1.68 1.41 1.81; Ti 1.39 2.56 -0.70; Ti -0.23 -1.10 -2.87; Al -2.74 -1.15 -1.11; N 1.54 -2.19 -1.86; Al -1.79 2.73 0.48; N -3.30 0.00 0.29; N -1.80 1.80 2.12; Al -0.94 -0.69 3.20; Ti 0.10 -3.22 -1.41; Ti 1.67 -1.52 2.78; N 0.10 -3.54 0.54; Ti -1.03 2.42 -2.45"}, "at_the_top": {"neighbours": {"Al": {"count": 1, "shortest_Å": 2.93, "mean_Å": 2.93}, "N": {"count": 6, "shortest_Å": 2.02, "mean_Å": 2.21}, "Ti": {"count": 6, "shortest_Å": 3.0, "mean_Å": 3.26}}, "charge_e": 2.35, "volume_Å³": 11.6, "moment_μB": 0.0, "cell's_moment_μB": 1.6, "atoms_near": "N -1.42 -1.20 -0.77; N 1.69 1.17 0.11; N 0.20 0.28 2.06; N -0.84 1.87 -0.48; N 1.03 -1.25 -1.54; N -0.11 -2.59 0.83; Al 1.35 1.79 1.89; Ti -0.64 -0.70 -2.84; Ti -0.24 -2.74 -1.28; Ti 1.13 2.92 -0.55; Al -3.16 -0.71 -1.08; Ti 1.41 -1.09 2.94; Ti -2.01 -2.54 1.17; Al -1.23 -0.18 3.24; Ti 3.28 0.89 -0.82; N 2.72 -1.70 1.59"}, "moving_most_across_the_top": "N, 2.7 Å from the guest", "at_the_end": {"neighbours": {"Al": {"count": 1, "shortest_Å": 2.97, "mean_Å": 2.97}, "N": {"count": 6, "shortest_Å": 1.99, "mean_Å": 2.19}, "Ti": {"count": 7, "shortest_Å": 2.82, "mean_Å": 3.1}}, "charge_e": 2.12, "volume_Å³": 11.6, "moment_μB": 0.1, "cell's_moment_μB": 1.2}, "jump_Å": 1.66, "neighbours_left_behind": 4, "other_atoms_that_moved_over_1_Å": [], "band": [[0.0, 0.0], [0.4, -0.02], [0.4, 0.13], [0.5, 0.32], [0.9, 0.09], [1.2, -0.07], [1.5, -0.31], [1.7, -0.42]], "band's_warnings": ["neb_end_point"], "moved_with_spin": false, "rise_in_the_cell's_pressure_from_start_to_top_GPa": -0.25, "estimated_change_at_a_relaxed_volume_eV": {"barrier": 0.01}}}], "run_times": ["r²SCAN relaxations and elastic bands in our DFT code, for a hop into a vacancy, 4 runs (119 atoms): 36 to 44 s each on one H200.", "searches for lower electronic states, and single points in r²SCAN, PBEsol and RPBE, in our DFT code, 6 runs (119 to 120 atoms): 34 to 154 s each on one H200.", "a search for paths on the learned potential PET-MAD-S 1.6, 4 runs (119 atoms): 632 to 799 s each on 4 vCPUs (AMD EPYC, Intel Xeon).", "r²SCAN relaxations and elastic bands in our DFT code, for a hop into a vacancy, 4 runs (119 atoms): 32 to 39 s each on one H100.", "searches for lower electronic states, and single points in r²SCAN, PBEsol and RPBE, in our DFT code, 9 runs (119 to 120 atoms): 42 to 148 s each on one H100.", "r²SCAN relaxations in our DFT code, of a guest on the host's site, 4 runs (120 atoms): 86 to 108 s each on 8 vCPUs (AMD EPYC 9755).", "r²SCAN relaxation of an element's crystal in our DFT code, 2 runs (1 to 2 atoms): 9 to 12 s each on 8 vCPUs (AMD EPYC).", "PBEsol relaxation of an element's crystal in our DFT code, 2 runs (1 to 2 atoms): 7 to 8 s each on 8 vCPUs (AMD EPYC).", "RPBE relaxation of an element's crystal in our DFT code, 2 runs (1 to 2 atoms): 6 to 8 s each on 8 vCPUs (AMD EPYC)."]}